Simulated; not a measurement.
{"formula": "Sr2SnTe3", "space_group": "Immm", "property": "orbital make-up of the electronic states", "method": {"name": "r²SCAN+rVV10, with Löwdin's projections of the states", "program": "our DFT code", "known_error": "In our tests on 61 crystals, our DFT code and VASP agreed within 0.05 eV on a centre and 1 point on a share nine times in ten, but another choice of orbitals often changes a share by 10 to 60% of itself, and typically moves a centre by 0.1 eV, or by 0.3 for an early metal's d and 0.7 for a metal's p."}, "notes": ["Our DFT code projects the states on free atoms' orbitals, made orthogonal by Löwdin's method, and our own script averages over energy, so counts and shares are approximate.", "A shell's centre is the mean energy of the middle 80% of its filled states, over all its element's atoms, and its marks are the means around their 10% and 90% points. Its count includes its share of the bonds, so a formally empty shell has one too.", "Energies are from the valence-band top, and states are counted down to −17 eV. A shell may have gaps between its marks, so its centre is a mean and needn't be a level. Weight in a distant band can pull a mark far out, and the centre too.", "The shares of the highest filled and the lowest empty state are means over any states that are degenerate with them. Those within 0.3 eV can differ, since a flatter band nearby can outweigh that state.", "The rest of the states lies in shells that aren't named, such as most elements' outer s, or in no orbital, as between the atoms. Most metals' empty p shells aren't projected on, so their neighbours' counts and shares take in part of that weight.", "The empty d shell of Sr is projected on for the shares, and not for the counts.", "The d shell of Sr is wide enough to take in part of the neighbours' states, so its weight in the filled states can be too high.", "These states are calculated without spin–orbit coupling, which would split Sn 5p and Te 5p.", "The remaining notes are on the crystal's structure and ground state.", "The gap in r²SCAN+rVV10 is typically 20 to 30% too narrow, by our tests."], "structure": {"cell": {"a": 4.647, "b": 6.563, "c": 13.991}, "sites": [["Sr", "4i", 0, 0, 0.333], ["Sn", "2a", 0, 0, 0], ["Te", "2d", 0.5, 0, 0.5], ["Te", "4j", 0.5, 0, 0.1608]], "relaxed_in": "r²SCAN+rVV10", "starting_structure": "a calculated one from the Alexandria database"}, "values": {"filled_shells": {"Sn 5s": {"electrons_per_atom": 1.9, "centre_eV": -5.57, "lower_mark_eV": -8.3, "upper_mark_eV": -0.4}, "Sn 5p": {"electrons_per_atom": 1.8, "centre_eV": null, "lower_mark_eV": null, "upper_mark_eV": -1.5}, "Te 5s": {"electrons_per_atom": 1.8, "centre_eV": -10.33, "lower_mark_eV": -10.7, "upper_mark_eV": -9.3}, "Te 5p": {"electrons_per_atom": 5.1, "centre_eV": -1.76, "lower_mark_eV": -3.2, "upper_mark_eV": -0.7}}, "shares_within_0.3_eV_of_the_valence_band_top_percent": {"Te 5p": 54, "Sn 5s": 25, "Sr 4d": 15, "Sn 5p": 3, "Te 5s": 1, "the rest": 2}, "shares_within_0.3_eV_of_the_conduction_band_bottom_percent": {"Sn 5p": 82, "Te 5s": 7, "Te 5p": 6, "Sr 4d": 1, "Sn 5s": 1, "the rest": 4}, "shares_of_the_highest_filled_state_percent": {"Te 5p": 53, "Sn 5s": 29, "Sr 4d": 17, "the rest": 1}, "shares_of_the_lowest_empty_state_percent": {"Sn 5p": 88, "Te 5s": 8, "Sr 4d": 1, "the rest": 3}}, "ground_state": {"method": "r²SCAN+rVV10", "program": "our DFT code", "energy_above_hull_meV_per_atom": 38, "magnetic_order": "none"}, "notes_on_the_results": {"notes": ["Part of Sn 5p lies far down, among the s bands, which pull its lower mark down to −9.3 eV, and can pull its centre too, which comes out at −3.17 eV, so neither is given as a value."]}, "run_times": {"this_property": ["Our DFT code, r²SCAN+rVV10 single point with density of states, 2 runs (6 atoms, 6×6×6 k-mesh, 13×13×13 k-mesh for the density of states): 21 to 33 s each on 16 vCPUs (AMD EPYC).", "Of these, the runs added for the analysis of the shells (methods run: r²SCAN+rVV10) used 8.8 vCPU-minutes.", "Of these, the runs added for the analysis of the band edges (methods run: r²SCAN+rVV10) used 5.6 vCPU-minutes.", "A calculation may also rest on runs that weren't added for it."]}}